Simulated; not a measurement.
{"formula": "CaScBi", "space_group": "I4/mmm", "property": "plasma frequency and Fermi velocity", "method": {"name": "r²SCAN+rVV10", "program": "The DFT code and BoltzTraP2 26.3.1", "known_error": "In our tests on 28 metals, its plasma frequencies missed the measured ones by 13% in the median and were mostly too high, most of all in the magnets Fe and FeSn, at 1.7 and 2.6 times the measured."}, "notes": ["BoltzTraP2 interpolated the bands from 117 irreducible k-points. The sums over the Fermi surface are at 300 K, without spin–orbit coupling. The plasma frequency is Drude's, unscreened. All electrons are taken to have one mean free path λ, which isn't calculated. Correlations that make electrons heavier are left out.", "These are the figures of the magnetic order that is given, and can change much with that order.", "The remaining notes are on the crystal's structure and ground state.", "r²SCAN+rVV10 can give a metal moments that are too large, or that the real one lacks, and can choose the wrong order."], "caution": "The crystal's structure or ground state is in some doubt; see the notes after the results.", "structure": {"cell": {"a": 4.569, "c": 16.435}, "sites": [["Ca", "4e", 0, 0, 0.17], ["Sc", "4c", 0, 0.5, 0], ["Bi", "4e", 0, 0, 0.3692]], "relaxed_in": "r²SCAN+rVV10", "starting_structure": "a calculated one from the Alexandria database"}, "values": {"plasma_frequency_eV": 2.3, "rms_fermi_velocity_1e5_m_per_s": 3.57, "resistivity_times_mean_free_path_1e-16_ohm_m2": 35.7, "lowest_plasma_frequency_eV": 1.09, "highest_plasma_frequency_eV": 2.72, "resistivity_times_mean_free_path_along_best_axis_1e-16_ohm_m2": 26.5, "resistivity_times_mean_free_path_along_worst_axis_1e-16_ohm_m2": 116, "spin_polarisation_of_current_percent": 46}, "ground_state": {"method": "r²SCAN+rVV10", "program": "dft", "energy_above_hull_meV_per_atom": 0, "magnetic_order": "ferromagnetic", "kind_of_order_is_decided_in_this_method": false}, "notes_on_the_results": {"notes": ["The plasma frequency is 2.72 eV in the ab plane and 1.09 along c, with a root mean square of 2.30.", "The resistivity times λ is 26.5 × 10⁻¹⁶ Ω m² in the ab plane and 116 along c, with a harmonic mean of 35.7.", "The mean plasma frequency is 1.97 eV for the majority spin and 1.20 eV for the minority spin, which add in squares. In these sums the two spins have 0.35 and 0.11 states per eV and atom, with root-mean-square velocities of 3.49 and 3.82 × 10⁵ m/s. With one relaxation time, the current's spin polarisation is 46%, in favour of the majority spin.", "The remaining notes are on the crystal's structure and ground state.", "The magnetic order is undecided, since the lowest states are too close to rank with confidence."]}, "run_times": {"this_property": ["r²SCAN+rVV10 single point with band energies, 3 runs (6 atoms, 512 k-points, spin-polarised): from 9 s (bands at 48 k-points) to 30 s (bands at 320 k-points) on 16 vCPUs (AMD EPYC), summing to 56 s.", "BoltzTraP2, band interpolation and Boltzmann transport, 2 runs (6 atoms, 7 bands): 3 s (48 irreducible k-points) and 3 s (117 irreducible k-points) on 4 vCPUs (AMD EPYC).", "Together these used 15 vCPU-minutes."]}}